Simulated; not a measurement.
{"series": "On amorphous AlOF, one Al atom takes one hfac after another", "what_changes": "their number", "about": "These values are gathered from the members' own records, and the series may have further members that aren't given here. A pair of members is compared in the methods that have both. The methods disagree on it if two put it in opposite orders, each by more than any stated margin, and it's otherwise too close to tell if one is within that margin. Signs are counted likewise. A percentage is null where the mean size is within the margin. Agreement between methods doesn't show that they're right.", "quantities": [{"quantity": "the energy for the atom to leave with its ligands, in eV", "methods_and_checks": ["A model of a step in thermal atomic layer etching. Materials and reagents are varied systematically, so this pair needn't be a known or workable etch. Each value is the energy of its equation's right side less the left, so a large positive one is a very unfavourable step. What isn't in square brackets is a gas. Each gas is the one written molecule, though some would condense or form dimers, as those of Al and Ga do strongly. Plane-wave PAW DFT, with no zero-point terms. Learned potentials proposed the structures, r²SCAN+rVV10 converged them, and any other method is a single point on those. RPBE has no dispersion term, so can put a state that dispersion binds, as it does a large adsorbed molecule, far too high. This sort missed our check against the temperatures at which chlorosilanes and TiCl₄ begin to etch fluoride powders, which tests only an order. Over 17 cases, the energy of an atom's whole removal from one flat face in r²SCAN+rVV10 put 28 of 38 like pairs (74%) in the measured order, where the mark was 75% and chance gives 50%. Those cases rest on seven slabs, and no other ligand or sort of surface was tested. With two or more ligands on the atom, one search alone can miss a far lower form. "], "members": [{"member": "1", "note": "[Al with 1 hfac] → [vacancy] + AlF₂(hfac). It starts from a rebuilt surface, 0.21 eV below the prepared one in r²SCAN+rVV10, in which the Al atom has 4 F and 2 O as neighbours. An O and an F have also traded sites about 5 Å from that atom, which gives 0.05 eV of that gain. With 1 hfac, 1 of the surface's own O has changed site. That state's energy includes this, on which the methods can differ much. Around the vacancy, 1 of the surface's own O has changed site. That state's energy includes this, on which the methods can differ much. By a learned potential, the surface with 1 hfac on its Al atom and 1 F fewer is metastable by about 0.3 eV. In r²SCAN+rVV10 the vacancy can heal by 0.8 eV. Its own record lists a doubt.", "r²SCAN+rVV10": 4.91, "HSE06-D3(BJ)": 4.5, "rev-vdW-DF2": 3.94, "RPBE": 1.38, "ωB97M-V": 4.81}, {"member": "2", "note": "No reliable value was found."}, {"member": "3", "note": "[Al with 3 hfac] → [vacancy] + Al(hfac)₃. It starts from a rebuilt surface, 0.21 eV below the prepared one in r²SCAN+rVV10, in which the Al atom has 4 F and 2 O as neighbours. An O and an F have also traded sites about 5 Å from that atom, which gives 0.05 eV of that gain. With 3 hfac, 1 of the surface's own O has changed site. That state's energy includes this, on which the methods can differ much. With 3 hfac, the Al atom has moved 5.4 Å from its place in the rebuilt surface, and is already partly removed. Around the vacancy, 1 of the surface's own O has changed site. That state's energy includes this, on which the methods can differ much. By a learned potential, the surface with 3 hfac on its Al atom and 3 F fewer is metastable by about 0.6 eV. In r²SCAN+rVV10 the vacancy can heal by 0.8 eV. Its own record lists a doubt.", "r²SCAN+rVV10": 2.97, "HSE06-D3(BJ)": 2.45, "rev-vdW-DF2": 1.9, "RPBE": -1.39, "ωB97M-V": 2.83}], "agreement": {"margin": 0.03, "all methods but RPBE": {"on_each_member's_sign": {"agree": 2, "disagree": 0}, "on_each_pair's_order": {"agree": 1, "disagree": 0}}, "all methods": {"on_each_member's_sign": {"agree": 1, "disagree": 1}, "on_each_pair's_order": {"agree": 1, "disagree": 0}}, "HSE06-D3(BJ) against r²SCAN+rVV10": {"on_each_member's_sign": {"agree": 2, "disagree": 0}, "on_each_pair's_order": {"agree": 1, "disagree": 0}, "mean_difference": -0.465, "mean_absolute_difference_as_percent_of_the_mean_size": 11.8, "mean_absolute_difference_in_changes_between_members_as_percent_of_their_mean_size": 5.7}, "rev-vdW-DF2 against r²SCAN+rVV10": {"on_each_member's_sign": {"agree": 2, "disagree": 0}, "on_each_pair's_order": {"agree": 1, "disagree": 0}, "mean_difference": -1.02, "mean_absolute_difference_as_percent_of_the_mean_size": 25.9, "mean_absolute_difference_in_changes_between_members_as_percent_of_their_mean_size": 5.2}, "ωB97M-V against r²SCAN+rVV10": {"on_each_member's_sign": {"agree": 2, "disagree": 0}, "on_each_pair's_order": {"agree": 1, "disagree": 0}, "mean_difference": -0.12, "mean_absolute_difference_as_percent_of_the_mean_size": 3.0, "mean_absolute_difference_in_changes_between_members_as_percent_of_their_mean_size": 2.1}, "RPBE against r²SCAN+rVV10": {"on_each_member's_sign": {"agree": 1, "disagree": 1}, "on_each_pair's_order": {"agree": 1, "disagree": 0}, "mean_difference": -3.95, "mean_absolute_difference_as_percent_of_the_mean_size": 100.1, "mean_absolute_difference_in_changes_between_members_as_percent_of_their_mean_size": 42.8}}}, {"quantity": "the energy of the whole removal from this site, in eV", "methods_and_checks": ["A model of a step in thermal atomic layer etching. Materials and reagents are varied systematically, so this pair needn't be a known or workable etch. Each value is the energy of its equation's right side less the left, so a large positive one is a very unfavourable step. What isn't in square brackets is a gas. Each gas is the one written molecule, though some would condense or form dimers, as those of Al and Ga do strongly. Plane-wave PAW DFT, with no zero-point terms. Learned potentials proposed the structures, r²SCAN+rVV10 converged them, and any other method is a single point on those. RPBE has no dispersion term, so can put a state that dispersion binds, as it does a large adsorbed molecule, far too high. This sort missed our check against the temperatures at which chlorosilanes and TiCl₄ begin to etch fluoride powders, which tests only an order. Over 17 cases, the energy of an atom's whole removal from one flat face in r²SCAN+rVV10 put 28 of 38 like pairs (74%) in the measured order, where the mark was 75% and chance gives 50%. Those cases rest on seven slabs, and no other ligand or sort of surface was tested. With two or more ligands on the atom, one search alone can miss a far lower form. "], "members": [{"member": "1", "note": "[surface] + Hhfac → [vacancy] + AlF₂(hfac) + HF. It starts from a rebuilt surface, 0.21 eV below the prepared one in r²SCAN+rVV10, in which the Al atom has 4 F and 2 O as neighbours. An O and an F have also traded sites about 5 Å from that atom, which gives 0.05 eV of that gain. Around the vacancy, 1 of the surface's own O has changed site. That state's energy includes this, on which the methods can differ much. In r²SCAN+rVV10 the vacancy can heal by 0.8 eV. Its own record lists a doubt.", "r²SCAN+rVV10": 4.62, "HSE06-D3(BJ)": 4.3, "rev-vdW-DF2": 3.78, "RPBE": 2.14, "ωB97M-V": 4.48}, {"member": "2", "note": "[surface] + 2 Hhfac → [vacancy] + AlF(hfac)₂ + 2 HF. It starts from a rebuilt surface, 0.21 eV below the prepared one in r²SCAN+rVV10, in which the Al atom has 4 F and 2 O as neighbours. An O and an F have also traded sites about 5 Å from that atom, which gives 0.05 eV of that gain. Around the vacancy, 1 of the surface's own O has changed site. That state's energy includes this, on which the methods can differ much. In r²SCAN+rVV10 the vacancy can heal by 0.8 eV. Its own record lists a doubt.", "r²SCAN+rVV10": 4.5, "HSE06-D3(BJ)": 4.2, "rev-vdW-DF2": 3.76, "RPBE": 2.33, "ωB97M-V": 4.33}, {"member": "3", "note": "[surface] + 3 Hhfac → [vacancy] + Al(hfac)₃ + 3 HF. It starts from a rebuilt surface, 0.21 eV below the prepared one in r²SCAN+rVV10, in which the Al atom has 4 F and 2 O as neighbours. An O and an F have also traded sites about 5 Å from that atom, which gives 0.05 eV of that gain. Around the vacancy, 1 of the surface's own O has changed site. That state's energy includes this, on which the methods can differ much. In r²SCAN+rVV10 the vacancy can heal by 0.8 eV. Its own record lists a doubt.", "r²SCAN+rVV10": 4.02, "HSE06-D3(BJ)": 3.77, "rev-vdW-DF2": 3.37, "RPBE": 2.34, "ωB97M-V": 3.82}], "agreement": {"margin": 0.03, "all methods but RPBE": {"on_each_member's_sign": {"agree": 3, "disagree": 0}, "on_each_pair's_order": {"agree": 2, "disagree": 0, "too_close_to_tell": 1}}, "all methods": {"on_each_member's_sign": {"agree": 3, "disagree": 0}, "on_each_pair's_order": {"agree": 0, "disagree": 2, "too_close_to_tell": 1}}, "HSE06-D3(BJ) against r²SCAN+rVV10": {"on_each_member's_sign": {"agree": 3, "disagree": 0}, "on_each_pair's_order": {"agree": 3, "disagree": 0}, "mean_difference": -0.29, "mean_absolute_difference_as_percent_of_the_mean_size": 6.6, "mean_absolute_difference_in_changes_between_members_as_percent_of_their_mean_size": 11.7}, "rev-vdW-DF2 against r²SCAN+rVV10": {"on_each_member's_sign": {"agree": 3, "disagree": 0}, "on_each_pair's_order": {"agree": 2, "disagree": 0, "too_close_to_tell": 1}, "mean_difference": -0.743, "mean_absolute_difference_as_percent_of_the_mean_size": 17.0, "mean_absolute_difference_in_changes_between_members_as_percent_of_their_mean_size": 31.7}, "ωB97M-V against r²SCAN+rVV10": {"on_each_member's_sign": {"agree": 3, "disagree": 0}, "on_each_pair's_order": {"agree": 3, "disagree": 0}, "mean_difference": -0.17, "mean_absolute_difference_as_percent_of_the_mean_size": 3.9, "mean_absolute_difference_in_changes_between_members_as_percent_of_their_mean_size": 10.0}, "RPBE against r²SCAN+rVV10": {"on_each_member's_sign": {"agree": 3, "disagree": 0}, "on_each_pair's_order": {"agree": 0, "disagree": 2, "too_close_to_tell": 1}, "mean_difference": -2.11, "mean_absolute_difference_as_percent_of_the_mean_size": 48.2, "mean_absolute_difference_in_changes_between_members_as_percent_of_their_mean_size": 133.3}}}]}